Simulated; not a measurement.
{"formula": "Y2ScN3", "space_group": "P-3m1", "property": "lattice thermal conductivity", "of": {"temperature_K": 300}, "method": {"name": "the phonons' Boltzmann equation with three-phonon, four-phonon and isotope scattering, and wave-like tunnelling between branches, on forces from r²SCAN", "program": "The DFT code, phono3py 4.13 and FourPhonon 1.3, with our own scripts for the force constants", "known_error": "In our test of r²SCAN near 300 K on 44 crystals that are bonded in three dimensions, it lay typically 13% above single crystals' measured values and 50% above polycrystals', and one in ten was off by a factor of 2."}, "notes": ["Y and Sc are ordered here on sites with like surroundings, over which a real sample may mix them at random. The conductivity is the ordered model's. Scattering by disorder is left out, so the disordered alloy's may be several times lower, above all where it mixes unlike masses.", "The conductivity is a mean over directions, for the perfect lattice as it is at 0 K, whether or not that survives to this temperature.", "The force constants were fitted to the forces in 124 randomly displaced supercells, with Born charges found by perturbation theory with r²SCAN.", "The strongest bonds set the cubic forces' share, which says little of a loosely held atom.", "The carriers' medians are weighted by the heat that each mode carries, and that of the free path needn't be the product of the other two. These medians follow whichever modes still carry the heat, so more scattering can raise them.", "Branches are counted from the lowest at each wavevector.", "The phonons' mesh has 2,023 wavevectors, and a listed mode's share of the heat is that of all its equivalent wavevectors together. The modes nearest Γ also stand for the longer waves that the mesh misses, so their shares, and those of the lowest frequencies, depend on the mesh.", "Tunnelling between branches is in the conductivity, and is left out of the shares of the heat and of the medians.", "The grains' walls are taken to scatter every phonon. The values by axis within one grain have the bulk crystal's tunnelling.", "Wavevectors q are in the reciprocal axes of the conventional cell."], "caution": "The crystal's structure or ground state is in some doubt; see the notes after the results.", "structure": {"cell": {"a": 3.373, "c": 8.256}, "sites": [["Y", "2d", "1/3", "2/3", 0.3266], ["Sc", "1a", 0, 0, 0], ["N", "1b", 0, 0, 0.5], ["N", "2d", "1/3", "2/3", 0.8458]], "relaxed_in": "r²SCAN", "starting_structure": "a calculated one from the Open Quantum Materials Database"}, "values": {"conductivity_W_per_m_K": 12, "conductivity_by_axis_W_per_m_K": {"a": 12, "b": 12, "c": 11}, "isotopically_pure_conductivity_W_per_m_K": 12, "conductivity_in_100_nm_grains_W_per_m_K": 8.5, "conductivity_by_axis_within_one_100_nm_grain_W_per_m_K": {"a": 9.0, "b": 9.0, "c": 7.5}, "frequency_below_which_heat_is_carried_in_100_nm_grains_cm-1": {"50%": 154, "90%": 360}, "percent_of_heat_by_the_lowest_three_branches_in_100_nm_grains": 47, "lattice_thermal_diffusivity_mm2_per_s": 4.7, "isochoric_heat_capacity_MJ_per_m3_K": 2.49, "heat_carriers": {"median_free_path_nm": 20, "median_speed_km_per_s": 4.0, "median_lifetime_ps": 5.0, "percent_of_heat_capacity_that_carries_half_the_heat": 2.1}, "frequency_below_which_heat_is_carried_cm-1": {"50%": 119, "90%": 334}, "percent_of_heat_by_frequency_cm-1": {"0 to 50": 14, "50 to 100": 26, "100 to 150": 21, "150 to 200": 14, "200 to 250": 8, "250 to 300": 4, "300 to 350": 4, "350 to 400": 4, "over 400": 4}, "percent_of_heat_by_branch": {"1": 13, "2": 25, "3": 21, "4": 8, "5": 4, "6": 5, "7 to 18": 24}, "modes_that_carry_the_most_heat": [{"branch": 3, "at": "q = (1/17, 0, 0)", "equivalent_wavevectors": 6, "frequency_cm-1": 53, "speed_km_per_s": 7.9, "lifetime_ps": 23, "percent_of_heat": 3.6}, {"branch": 1, "at": "q = (1/17, 0, 1/7)", "equivalent_wavevectors": 6, "frequency_cm-1": 43, "speed_km_per_s": 4.7, "lifetime_ps": 67, "percent_of_heat": 3.1}, {"branch": 3, "at": "q = (0, 0, 1/7)", "equivalent_wavevectors": 2, "frequency_cm-1": 48, "speed_km_per_s": 8.2, "lifetime_ps": 54, "percent_of_heat": 2.7}, {"branch": 3, "at": "q = (0, 1/17, 1/7)", "equivalent_wavevectors": 6, "frequency_cm-1": 71, "speed_km_per_s": 7.8, "lifetime_ps": 20, "percent_of_heat": 2.5}, {"branch": 2, "at": "q = (1/17, 0, 1/7)", "equivalent_wavevectors": 6, "frequency_cm-1": 43, "speed_km_per_s": 4.7, "lifetime_ps": 52, "percent_of_heat": 2.4}, {"branch": 2, "at": "q = (1/17, 0, 0)", "equivalent_wavevectors": 6, "frequency_cm-1": 31, "speed_km_per_s": 4.5, "lifetime_ps": 32, "percent_of_heat": 1.7}, {"branch": 2, "at": "q = (0, 1/17, 1/7)", "equivalent_wavevectors": 6, "frequency_cm-1": 43, "speed_km_per_s": 4.7, "lifetime_ps": 36, "percent_of_heat": 1.6}, {"branch": 2, "at": "q = (1/17, 1/17, 0)", "equivalent_wavevectors": 6, "frequency_cm-1": 57, "speed_km_per_s": 4.6, "lifetime_ps": 40, "percent_of_heat": 1.6}], "heat_capacity_weighted_anharmonic_linewidth_percent_of_frequency": 2.1, "cubic_forces_at_classical_thermal_displacements_percent_of_harmonic": 11, "four_phonon_percent_of_heat_carrying_phonons_scattering": 9, "tunnelling_percent_of_conductivity": 4}, "ground_state": {"method": "r²SCAN", "program": "dft", "energy_above_hull_meV_per_atom": 51, "magnetic_order": "none"}, "notes_on_the_results": {"notes": ["The conductivity would be 10% higher without four-phonon scattering, and 1% lower in the relaxation-time approximation.", "Our own correction for the longest sound waves, which phono3py's mesh samples poorly, gives 9% of the conductivity.", "Tunnelling isn't calculated again for the mean values without four-phonon scattering, with one isotope of each element and in grains, but is held at 0.47 W/(m K).", "By the fitted force constants, the lowest optical mode at Γ is 129 cm⁻¹, moving the atoms mostly perpendicular to c, with 98% of its kinetic energy on Y; and the lowest mode of the waves that double the cell, at A, is 81 cm⁻¹, moving the atoms mostly perpendicular to c, with 93% of its kinetic energy on Y.", "A separate calculation of its harmonic spectrum, by frozen waves, found no imaginary mode at its own wavevectors.", "The remaining notes are on the crystal's structure and ground state.", "In r²SCAN, a gap as narrow as this crystal's is often half the real one, or less."]}, "run_times": {"this_property": ["Drawing of randomly displaced supercells: 1 s on 4 vCPUs (AMD EPYC).", "r²SCAN single point, 124 runs: from 8 s (18 atoms, 20 k-points) to 25 s (30 atoms, 20 k-points) on 4 vCPUs (AMD EPYC), summing to 32 min.", "r²SCAN single point, 4 runs (30 atoms): from 9 s (25 k-points) to 14 s (36 k-points) on 16 vCPUs (AMD EPYC), summing to 47 s.", "r²SCAN DFPT permittivity and Born charges with their ground state (6 atoms, 243 k-points, 1,125-point k-mesh for the density and further k-points of its own for the field's response): 1.8 min on 4 vCPUs (AMD EPYC).", "phono3py and FourPhonon, phonon Boltzmann transport with three-phonon scattering and randomly sampled four-phonon processes, after a fit of force constants to given forces (6 atoms, 2,023 three-phonon q-points): 3.3 min on 16 vCPUs (AMD EPYC).", "Together these used 3.4 vCPU-hours."]}}